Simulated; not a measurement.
{"series": "A metal's adatom takes a ligand from the terrace and desorbs (the element that it takes: Cl; the atoms of that element that it already has: 0; its other ligands, which are O atoms: 1; the atoms of that element on the cell's terrace: 4)", "what_changes": "the metal and its face", "about": "These values are gathered from the members' own records, and the series may have further members that aren't given here. A pair of members is compared in the methods that have both. The methods disagree on it if two put it in opposite orders, each by more than any stated margin, and it's otherwise too close to tell if one is within that margin. Signs are counted likewise. A percentage is null where the mean size is within the margin. Agreement between methods doesn't show that they're right.", "quantities": [{"quantity": "the barrier to the ligand's uptake, from the lowest earlier minimum, in eV", "methods_and_checks": [{"for": ["Nb on Nb(110)", "Ru on Ru(0001)", "Ta on Ta(110)", "W on W(110)"], "about": "Plane-wave PAW DFT on slabs in the DFT code, with no zero-point terms. A learned potential proposed the structures, r²SCAN+rVV10 converged them, and any other method is a single point on those. This sort of step hasn't been checked against measurements. In a related check of 14 measured bonds of H, O, Cl and I atoms to metals, r²SCAN+rVV10 overbound by a mean 12% (28% in the four with a halogen), where RPBE erred by 5%. RPBE has no dispersion term, so can put a state that dispersion binds, as it does a large adsorbed molecule, far too high. The methods' agreement is therefore also counted without it. Each member's path starts from just one arrangement. So a difference of several tenths of an eV, or as much as a barrier itself, may only reflect the side from which the ligand comes, or a missed path."}, {"for": ["Ru on Ru(10-10)"], "about": "Plane-wave PAW DFT on slabs in the DFT code, with no zero-point terms. A learned potential proposed the structures, r²SCAN+rVV10 converged them, and any other method is a single point on those. This sort of step hasn't been checked against measurements. In a related check of 14 measured bonds of H, O, Cl and I atoms to metals, r²SCAN+rVV10 overbound by a mean 12% (28% in the four with a halogen), where RPBE erred by 5%. The methods' agreement is therefore also counted without them. Each member's path starts from just one arrangement. So a difference of several tenths of an eV, or as much as a barrier itself, may only reflect the side from which the ligand comes, or a missed path."}], "members": [{"member": "Nb on Nb(110)", "note": "Its own record lists a doubt. The barrier's saddle is that of the approach across the terrace, with the new bond's atoms still 4.4 Å apart. The new bond forms over another saddle than the barrier's, which r²SCAN+rVV10 puts at +0.41 eV from the surface before the step.", "r²SCAN+rVV10": 0.44, "rev-vdW-DF2": 0.39, "RPBE": 0.34}, {"member": "Ru on Ru(0001)", "note": "Its own record lists a doubt. The barrier counts from before a move of 1.3 Å to the path's start, whose own saddle wasn't located. Its path ends 0.96 eV above the lowest adsorbed product found. ", "r²SCAN+rVV10": 0.41, "rev-vdW-DF2": 0.41, "RPBE": 0.41}, {"member": "Ru on Ru(10-10)", "note": "Its own record lists a doubt. The barrier's saddle is that of the approach across the terrace, with the new bond's atoms still 4.6 Å apart. The new bond forms over another saddle than the barrier's, which r²SCAN+rVV10 puts at +0.13 eV from the surface before the step.", "r²SCAN+rVV10": 0.16, "rev-vdW-DF2": 0.18, "RPBE": 0.15}, {"member": "Ta on Ta(110)", "note": "Its own record lists a doubt. It counts from a form of the surface 0.17 eV below the prepared one. Its path ends 0.19 eV above the lowest adsorbed product found.", "r²SCAN+rVV10": 0.5, "rev-vdW-DF2": 0.39, "RPBE": 0.43}, {"member": "W on W(110)", "note": "Its own record lists a doubt. It counts from a form of the surface 0.19 eV below the prepared one. The barrier's saddle is that of the approach across the terrace, with the new bond's atoms still 4.1 Å apart. The new bond forms over another saddle than the barrier's, which r²SCAN+rVV10 puts at +0.13 eV from the surface before the step.", "r²SCAN+rVV10": 0.16, "rev-vdW-DF2": 0.11, "RPBE": 0.05}], "agreement": {"margin": 0.03, "rev-vdW-DF2 against r²SCAN+rVV10": {"on_each_member's_sign": {"agree": 5, "disagree": 0}, "on_each_pair's_order": {"agree": 6, "disagree": 0, "too_close_to_tell": 4}, "mean_difference": -0.038, "mean_absolute_difference_as_percent_of_the_mean_size": 13.8, "mean_absolute_difference_in_changes_between_members_as_percent_of_their_mean_size": 32.3}, "RPBE against r²SCAN+rVV10": {"on_each_member's_sign": {"agree": 5, "disagree": 0}, "on_each_pair's_order": {"agree": 7, "disagree": 0, "too_close_to_tell": 3}, "mean_difference": -0.058, "mean_absolute_difference_as_percent_of_the_mean_size": 17.4, "mean_absolute_difference_in_changes_between_members_as_percent_of_their_mean_size": 32.3}}}, {"quantity": "the reaction energy of the ligand's uptake, to the lowest adsorbed product found, in eV", "methods_and_checks": [{"for": ["Nb on Nb(110)", "Ru on Ru(0001)", "Ta on Ta(110)", "W on W(110)"], "about": "Plane-wave PAW DFT on slabs in the DFT code, with no zero-point terms. A learned potential proposed the structures, r²SCAN+rVV10 converged them, and any other method is a single point on those. This sort of step hasn't been checked against measurements. In a related check of 14 measured bonds of H, O, Cl and I atoms to metals, r²SCAN+rVV10 overbound by a mean 12% (28% in the four with a halogen), where RPBE erred by 5%. RPBE has no dispersion term, so can put a state that dispersion binds, as it does a large adsorbed molecule, far too high. The methods' agreement is therefore also counted without it."}, {"for": ["Ru on Ru(10-10)"], "about": "Plane-wave PAW DFT on slabs in the DFT code, with no zero-point terms. A learned potential proposed the structures, r²SCAN+rVV10 converged them, and any other method is a single point on those. This sort of step hasn't been checked against measurements. In a related check of 14 measured bonds of H, O, Cl and I atoms to metals, r²SCAN+rVV10 overbound by a mean 12% (28% in the four with a halogen), where RPBE erred by 5%. The methods' agreement is therefore also counted without them."}], "members": [{"member": "Nb on Nb(110)", "note": "Its own record lists a doubt.", "r²SCAN+rVV10": -0.11, "rev-vdW-DF2": -0.15, "RPBE": -0.12}, {"member": "Ru on Ru(0001)", "note": "Its own record lists a doubt.", "r²SCAN+rVV10": -0.56, "rev-vdW-DF2": -0.45, "RPBE": -0.27}, {"member": "Ru on Ru(10-10)", "note": "Its own record lists a doubt.", "r²SCAN+rVV10": -0.79, "rev-vdW-DF2": -0.77, "RPBE": -0.96}, {"member": "Ta on Ta(110)", "note": "Its own record lists a doubt. It counts from a form of the surface 0.17 eV below the prepared one.", "r²SCAN+rVV10": 0.07, "rev-vdW-DF2": -0.02, "RPBE": -0.14}, {"member": "W on W(110)", "note": "Its own record lists a doubt. It counts from a form of the surface 0.19 eV below the prepared one.", "r²SCAN+rVV10": -0.66, "rev-vdW-DF2": -0.62, "RPBE": -0.81}], "agreement": {"margin": 0.03, "all methods but RPBE": {"on_each_member's_sign": {"agree": 4, "disagree": 0, "too_close_to_tell": 1}, "on_each_pair's_order": {"agree": 10, "disagree": 0}}, "all methods": {"on_each_member's_sign": {"agree": 4, "disagree": 1}, "on_each_pair's_order": {"agree": 9, "disagree": 0, "too_close_to_tell": 1}}, "rev-vdW-DF2 against r²SCAN+rVV10": {"on_each_member's_sign": {"agree": 4, "disagree": 0, "too_close_to_tell": 1}, "on_each_pair's_order": {"agree": 10, "disagree": 0}, "mean_difference": 0.008, "mean_absolute_difference_as_percent_of_the_mean_size": 13.7, "mean_absolute_difference_in_changes_between_members_as_percent_of_their_mean_size": 21.1}, "RPBE against r²SCAN+rVV10": {"on_each_member's_sign": {"agree": 4, "disagree": 1}, "on_each_pair's_order": {"agree": 9, "disagree": 0, "too_close_to_tell": 1}, "mean_difference": -0.05, "mean_absolute_difference_as_percent_of_the_mean_size": 37.9, "mean_absolute_difference_in_changes_between_members_as_percent_of_their_mean_size": 51.1}}}, {"quantity": "the desorption energy of the lowest adsorbed product found, in eV", "methods_and_checks": [{"for": ["Nb on Nb(110)", "Ru on Ru(0001)", "Ta on Ta(110)", "W on W(110)"], "about": "Plane-wave PAW DFT on slabs in the DFT code, with no zero-point terms. A learned potential proposed the structures, r²SCAN+rVV10 converged them, and any other method is a single point on those. This sort of step hasn't been checked against measurements. In a related check of 14 measured bonds of H, O, Cl and I atoms to metals, r²SCAN+rVV10 overbound by a mean 12% (28% in the four with a halogen), where RPBE erred by 5%. RPBE has no dispersion term, so can put a state that dispersion binds, as it does a large adsorbed molecule, far too high. The methods' agreement is therefore also counted without it."}, {"for": ["Ru on Ru(10-10)"], "about": "Plane-wave PAW DFT on slabs in the DFT code, with no zero-point terms. A learned potential proposed the structures, r²SCAN+rVV10 converged them, and any other method is a single point on those. This sort of step hasn't been checked against measurements. In a related check of 14 measured bonds of H, O, Cl and I atoms to metals, r²SCAN+rVV10 overbound by a mean 12% (28% in the four with a halogen), where RPBE erred by 5%. The methods' agreement is therefore also counted without them."}], "members": [{"member": "Nb on Nb(110)", "note": "Its own record lists a doubt.", "r²SCAN+rVV10": 5.91, "rev-vdW-DF2": 5.64, "RPBE": 4.06}, {"member": "Ru on Ru(0001)", "note": "Its own record lists a doubt.", "r²SCAN+rVV10": 5.7, "rev-vdW-DF2": 5.66, "RPBE": 4.06}, {"member": "Ru on Ru(10-10)", "note": "Its own record lists a doubt.", "r²SCAN+rVV10": 6.56, "rev-vdW-DF2": 6.5, "RPBE": 4.59}, {"member": "Ta on Ta(110)", "note": "Its own record lists a doubt.", "r²SCAN+rVV10": 6.21, "rev-vdW-DF2": 5.8, "RPBE": 4.52}, {"member": "W on W(110)", "note": "Its own record lists a doubt.", "r²SCAN+rVV10": 6.74, "rev-vdW-DF2": 6.64, "RPBE": 5.23}], "agreement": {"margin": 0.03, "all methods but RPBE": {"on_each_member's_sign": {"agree": 5, "disagree": 0}, "on_each_pair's_order": {"agree": 9, "disagree": 0, "too_close_to_tell": 1}}, "all methods": {"on_each_member's_sign": {"agree": 5, "disagree": 0}, "on_each_pair's_order": {"agree": 9, "disagree": 0, "too_close_to_tell": 1}}, "rev-vdW-DF2 against r²SCAN+rVV10": {"on_each_member's_sign": {"agree": 5, "disagree": 0}, "on_each_pair's_order": {"agree": 9, "disagree": 0, "too_close_to_tell": 1}, "mean_difference": -0.176, "mean_absolute_difference_as_percent_of_the_mean_size": 2.8, "mean_absolute_difference_in_changes_between_members_as_percent_of_their_mean_size": 34.8}, "RPBE against r²SCAN+rVV10": {"on_each_member's_sign": {"agree": 5, "disagree": 0}, "on_each_pair's_order": {"agree": 9, "disagree": 0, "too_close_to_tell": 1}, "mean_difference": -1.73, "mean_absolute_difference_as_percent_of_the_mean_size": 27.8, "mean_absolute_difference_in_changes_between_members_as_percent_of_their_mean_size": 41.4}}}, {"quantity": "the reaction energy, to the product in the gas, in eV", "methods_and_checks": [{"for": ["Nb on Nb(110)", "Ru on Ru(0001)", "Ta on Ta(110)", "W on W(110)"], "about": "Plane-wave PAW DFT on slabs in the DFT code, with no zero-point terms. A learned potential proposed the structures, r²SCAN+rVV10 converged them, and any other method is a single point on those. This sort of step hasn't been checked against measurements. In a related check of 14 measured bonds of H, O, Cl and I atoms to metals, r²SCAN+rVV10 overbound by a mean 12% (28% in the four with a halogen), where RPBE erred by 5%. RPBE has no dispersion term, so can put a state that dispersion binds, as it does a large adsorbed molecule, far too high. The methods' agreement is therefore also counted without it."}, {"for": ["Ru on Ru(10-10)"], "about": "Plane-wave PAW DFT on slabs in the DFT code, with no zero-point terms. A learned potential proposed the structures, r²SCAN+rVV10 converged them, and any other method is a single point on those. This sort of step hasn't been checked against measurements. In a related check of 14 measured bonds of H, O, Cl and I atoms to metals, r²SCAN+rVV10 overbound by a mean 12% (28% in the four with a halogen), where RPBE erred by 5%. The methods' agreement is therefore also counted without them."}], "members": [{"member": "Nb on Nb(110)", "note": "Its own record lists a doubt.", "r²SCAN+rVV10": 5.81, "rev-vdW-DF2": 5.49, "RPBE": 3.94}, {"member": "Ru on Ru(0001)", "note": "Its own record lists a doubt.", "r²SCAN+rVV10": 5.14, "rev-vdW-DF2": 5.21, "RPBE": 3.78}, {"member": "Ru on Ru(10-10)", "note": "Its own record lists a doubt.", "r²SCAN+rVV10": 5.76, "rev-vdW-DF2": 5.73, "RPBE": 3.63}, {"member": "Ta on Ta(110)", "note": "Its own record lists a doubt. It counts from a form of the surface 0.17 eV below the prepared one.", "r²SCAN+rVV10": 6.28, "rev-vdW-DF2": 5.78, "RPBE": 4.38}, {"member": "W on W(110)", "note": "Its own record lists a doubt. It counts from a form of the surface 0.19 eV below the prepared one.", "r²SCAN+rVV10": 6.08, "rev-vdW-DF2": 6.02, "RPBE": 4.42}], "agreement": {"margin": 0.03, "all methods but RPBE": {"on_each_member's_sign": {"agree": 5, "disagree": 0}, "on_each_pair's_order": {"agree": 8, "disagree": 2}}, "all methods": {"on_each_member's_sign": {"agree": 5, "disagree": 0}, "on_each_pair's_order": {"agree": 7, "disagree": 3}}, "rev-vdW-DF2 against r²SCAN+rVV10": {"on_each_member's_sign": {"agree": 5, "disagree": 0}, "on_each_pair's_order": {"agree": 8, "disagree": 2}, "mean_difference": -0.168, "mean_absolute_difference_as_percent_of_the_mean_size": 3.4, "mean_absolute_difference_in_changes_between_members_as_percent_of_their_mean_size": 55.0}, "RPBE against r²SCAN+rVV10": {"on_each_member's_sign": {"agree": 5, "disagree": 0}, "on_each_pair's_order": {"agree": 8, "disagree": 2}, "mean_difference": -1.78, "mean_absolute_difference_as_percent_of_the_mean_size": 30.7, "mean_absolute_difference_in_changes_between_members_as_percent_of_their_mean_size": 68.5}}}]}